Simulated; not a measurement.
{"property": "core-level binding energies and their shifts (XPS)", "surface": "bare Ge(100), with buckled dimers (p(2×2))", "species": "What this step leaves on the surface.", "step": "Dissociative adsorption, on bare Ge(100), with buckled dimers (p(2×2)): Sn(NMe₂)₄ dissociates at its bond to NMe₂", "equation": "Sn(NMe₂)₄ → Sn(NMe₂)₃* + NMe₂*", "notation": "A star marks what is bound to the surface. NMe₂ is dimethylamido.", "molecules": ["Sn(NMe₂)₄, tetrakis(dimethylamido)tin (TDMASn)"], "structure_from": "r²SCAN+rVV10 in our DFT code relaxed it, after a search with a learned potential. In that functional the step's energy is -4.21 eV, where a negative one is downhill. That doesn't show that the step occurs, and the product may have lower forms.", "series": ["Core levels after a step on several surfaces: Sn(NMe₂)₄ dissociates at its bond to NMe₂, changing the surface", "Core levels after a step on bare Ge(100), with buckled dimers (p(2×2)): M(NMe₂)₄ dissociates at its bond to NMe₂, changing the central atom M"], "slab": "The slab was cut from the bulk crystal, with 7 atomic layers and an H-capped back. The lowest 2 layers and their H are held. Here its cell has 56 Ge, 40 H, Sn, 8 C and 4 N in all, on 1.28 nm², which makes 0.78 of the added species per nm². The p(2×2) buckling stands in for the real face's closely related c(4×2).", "definition": "A binding energy is the energy that takes one electron out of that atom's core shell, with the other electrons relaxed and the nuclei held, as in the main line of an X-ray photoelectron spectrum (XPS). It counts from the clean face's vacuum level, with the substrate's own lines held where they are on the clean face, as spectra are aligned in practice. A measured spectrum counts from the sample's Fermi level, and so lies several eV lower, so it's the distances between the lines here, the substrate's included, that compare with one. A shift is this line less the other, so that a positive one is a higher binding energy. Its initial-state part is the change in the depth of the shell's Kohn–Sham level without a hole, and its final-state part is the rest, which is negative where the hole is better screened. Satellites, multiplets and vibrations are left out.", "method": "Plane-wave PAW DFT in VASP 6.6.1, in r²SCAN, HSE06 and PBEsol, all on that one structure, with a cutoff of 450 eV, real-space projectors, Gaussian smearing of 0.05 eV, a shifted 2×2 mesh, and the Coulomb kernel cut off across the vacuum. The PAW files are Ge_d, H, Sn_d, C and N_GW. Each energy is the difference of two self-consistent total energies, with and without the hole (ΔSCF). The hole is spherical and has no spin, and the rest of the core is frozen. The runs have no spin. The electron leaves the slab. Our own classical correction turns the thin slab, with a hole in every cell, into a thick solid with one hole. It treats the hole as a charge in a layered dielectric (after Komsa and Pasquarello, Phys. Rev. Lett. 110, 095505, 2013), whose permittivity is the slab's own answer to a field in r²SCAN. With a hole the bands' fillings are held, with few or no empty bands, so VASP's warnings of too few bands and of their order are expected. The energy is minimised until a step gains under 3 meV, or for at most 16 steps (twice, if those still gain over 30), in PBEsol from the ground state's orbitals, and then in each other functional from the last one's. That aims at the state which grows out of the ground state, though where the hole pulls an empty level down, electrons can drift into it. Ge's 3d shell is in the valence, so a hole in its 3p shell stands in for one in 3d. HSE06 took one point of that mesh, plus r²SCAN's change from there to the whole mesh. Charges are Bader's, from critic2, and count the hole's own. They're only a rough guide to a shift, since a hole makes its atom's basin swell, and the border between two atoms of one element moves easily. So a species' gain of Bader electrons overstates what the hole draws from the slab, most of all where its atom is bonded to the surface. A bond here is a distance within about 0.4 Å of the sum of two covalent radii.", "scale": "The calculation gives only differences, so each functional is made to match one measured line of each element, which no shift depends on: Sn 3d5/2 at 484.9 eV from the Fermi level in white tin (as given by the X-Ray Data Booklet), with HSE06 made to match r²SCAN on SnMe4 gas instead; N 1s at 405.52 eV in NH3 gas (as given by Jana and Herbert, 2023); C 1s at 290.84 eV in CH4 gas (as given by Wang and Chong, 2025); Ge 3d5/2 at 36.85 eV in GeH4 gas (our estimate from the unresolved doublet's 36.9 eV in Perry and Jolly, 1973, on a later calibration). ", "known_errors": "Our lab check was on bare and ended faces of Si, Ge, diamond and SiC, small organic molecules on Si and Ge, and bare III–V faces. r²SCAN missed 31 measured shifts between two lines of one element in one sample by 0.12 eV on average, or 25% of their mean size (HSE06 by 0.12 eV and PBEsol by 0.14 eV), and by 0.6 at most, and had the right sign in 24 of the 25 of 0.2 eV or more. It missed 6 distances between lines of unlike elements by 0.17 eV on average, or 0.06% (HSE06 by 0.16 eV and PBEsol by 0.24 eV), and by 0.3 at most. In a change of those from one species or surface to another it missed by 0.23 eV, or 25% of the changes' mean size. That met our own marks. It had no case like this one, with such a species on this sort of substrate, so these values' errors may be larger. The scale of Sn is set in a metallic crystal, and carries over to other materials less well. On such scales r²SCAN's binding energies of gases were off from measurements by -0.1 to +0.1 eV for Sn, -1.2 to -0.3 eV for Ti, -1.1 to -0.3 eV for Cr, +0.3 to +0.4 eV for Fe and +0.2 to +0.9 eV for Co (at most 0.3%), and no other element was tested. A distance between such a line and another element's has that error too, and shifts between like compounds should be surer. On the molecules by which we chose the PAW files, r²SCAN's shifts differed on average from those of all-electron PySCF, whose whole core relaxes, by 0.03 eV for Sn (1%; 5 molecules; 0.17 eV in the final-state part alone), 0.04 eV for N (1%; 8 molecules; 0.02 eV in the final-state part alone), 0.05 eV for C (1%; 10 molecules; 0.03 eV in the final-state part alone) and 0.04 eV for Ge (1%; 5 molecules; 0.10 eV in the final-state part alone). In tests on a few insulators and semiconductors, a line moved by 0.03 eV on average and 0.16 at most with the holes twice as far apart, at the same coverage (21 holes, in PBEsol); by 0.03 eV on average and 0.10 at most with a thicker slab (9 holes, in PBEsol); by 0.01 eV on average and 0.08 at most with a finer k-mesh (15 holes, in PBEsol); by 0.03 eV on average and 0.13 at most with a cutoff of 600 eV and exact projectors (9 holes, in r²SCAN). No shift of a surface species from a free molecule was checked against measurements, and such a one also has the error of the face's vacuum level. The lines are for this coverage, and include the field of the species in the other cells. In three PBEsol tests outside metals, a quarter of the coverage moved a line by 0.14 to 0.37 eV, or 14 to 27% of the species' change to the vacuum level. A line also depends on its structure: bonds 0.02 Å shorter moved one molecule's Hf 4f by 0.22 eV.", "substrate": {"about": "Its own lines are of a hole on one atom near the clean slab's middle, which is only 4 Å under its outermost atoms, moved by their initial-state shifts to the mean of that element's atoms there.", "binding_energy_eV": {"Ge 3d5/2": {"r²SCAN": 33.8, "HSE06": 33.82, "PBEsol": 33.82}}, "standard_deviation_of_those_atoms'_levels_in_r²SCAN_eV": {"Ge": 0.07}, "electronic_permittivity_in_the_slab's_middle_in_r²SCAN": 16.0, "change_of_the_vacuum_level_from_the_clean_face's_in_r²SCAN_eV": -1.42}, "lines": [{"line": "Sn 3d5/2", "atom": "Sn1", "which_is": "Sn in C6H18N3Sn, bonded to 3 N, and to Ge of the surface", "atoms_like_it_with_itself": 1, "bond_lengths_ang": {"N": [2.05, 2.29, 2.32], "surface Ge": [2.66]}, "height_over_the_clean_face's_outermost_heavy_atom_ang": 1.6, "doubt": "Its energy was slow to settle, probably as electrons drifted into a level that the hole pulls down. So every functional's value may include some or all of that transfer, and a measured line may be split, or lie higher. ", "binding_energy_eV": {"r²SCAN": 491.54, "HSE06": 491.66, "PBEsol": 491.21}, "shifts": [{"from": "free Sn(NMe2)4's Sn bonded to 4 N", "eV": {"r²SCAN": 0.06, "HSE06": 0.08, "PBEsol": -0.12}, "initial-state_part_in_r²SCAN_eV": 2.26, "final-state_part_in_r²SCAN_eV": -2.2}], "in_r²SCAN": {"bader_charge_without_and_with_the_hole_e": [1.33, 1.39], "species'_gain_of_bader_electrons_with_the_hole": 0.55, "correction_for_the_hole's_images_already_included_eV": 2.58}}, {"line": "N 1s", "atom": "N2", "which_is": "N in C6H18N3Sn, bonded to 2 C and Sn, and to Ge of the surface", "atoms_like_it_with_itself": 2, "bond_lengths_ang": {"C": [1.47, 1.48], "Sn": [2.32], "surface Ge": [2.05]}, "height_over_the_clean_face's_outermost_heavy_atom_ang": 1.4, "binding_energy_eV": {"r²SCAN": 404.03, "HSE06": 404.06, "PBEsol": 404.05}, "shifts": [{"from": "free Sn(NMe2)4's N bonded to 2 C and Sn", "eV": {"r²SCAN": 0.65, "HSE06": 0.62, "PBEsol": 0.5}, "initial-state_part_in_r²SCAN_eV": 2.89, "final-state_part_in_r²SCAN_eV": -2.24}], "in_r²SCAN": {"bader_charge_without_and_with_the_hole_e": [-1.25, -1.21], "species'_gain_of_bader_electrons_with_the_hole": 0.38, "range_of_the_like_atoms'_initial-state_shifts_from_this_one_eV": [0.0, 0.05], "correction_for_the_hole's_images_already_included_eV": 2.62}}, {"line": "C 1s", "atom": "C3", "which_is": "C in C6H18N3Sn, bonded to 3 H and N", "atoms_like_it_with_itself": 6, "bond_lengths_ang": {"H": [1.09, 1.09, 1.1], "N": [1.48]}, "height_over_the_clean_face's_outermost_heavy_atom_ang": 2.4, "binding_energy_eV": {"r²SCAN": 290.83, "HSE06": 290.82, "PBEsol": 290.69}, "shifts": [{"from": "free Sn(NMe2)4's C bonded to 3 H and N", "eV": {"r²SCAN": -0.14, "HSE06": -0.16, "PBEsol": -0.26}, "initial-state_part_in_r²SCAN_eV": 1.63, "final-state_part_in_r²SCAN_eV": -1.77}], "in_r²SCAN": {"bader_charge_without_and_with_the_hole_e": [0.32, -0.8], "species'_gain_of_bader_electrons_with_the_hole": 0.26, "range_of_the_like_atoms'_initial-state_shifts_from_this_one_eV": [-0.06, 0.13], "correction_for_the_hole's_images_already_included_eV": 2.73}}, {"line": "N 1s", "atom": "N4", "which_is": "N in C2H6N, bonded to 2 C, and to Ge of the surface", "atoms_like_it_with_itself": 1, "bond_lengths_ang": {"C": [1.45, 1.45], "surface Ge": [1.88]}, "height_over_the_clean_face's_outermost_heavy_atom_ang": 1.4, "binding_energy_eV": {"r²SCAN": 402.66, "HSE06": 402.63, "PBEsol": 402.76}, "shifts": [{"from": "free Sn(NMe2)4's N bonded to 2 C and Sn", "eV": {"r²SCAN": -0.72, "HSE06": -0.81, "PBEsol": -0.79}, "initial-state_part_in_r²SCAN_eV": 0.98, "final-state_part_in_r²SCAN_eV": -1.7}], "in_r²SCAN": {"bader_charge_without_and_with_the_hole_e": [-1.26, -1.19], "species'_gain_of_bader_electrons_with_the_hole": 0.3, "correction_for_the_hole's_images_already_included_eV": 2.61}}, {"line": "N 1s", "atom": "N5", "which_is": "N in C6H18N3Sn, bonded to 2 C and Sn", "atoms_like_it_with_itself": 1, "bond_lengths_ang": {"C": [1.45, 1.45], "Sn": [2.05]}, "height_over_the_clean_face's_outermost_heavy_atom_ang": 3.6, "binding_energy_eV": {"r²SCAN": 403.38, "HSE06": 403.41, "PBEsol": 403.41}, "shifts": [{"from": "free Sn(NMe2)4's N bonded to 2 C and Sn", "eV": {"r²SCAN": 0.0, "HSE06": -0.04, "PBEsol": -0.14}, "initial-state_part_in_r²SCAN_eV": 1.67, "final-state_part_in_r²SCAN_eV": -1.67}], "in_r²SCAN": {"bader_charge_without_and_with_the_hole_e": [-1.27, -1.19], "species'_gain_of_bader_electrons_with_the_hole": 0.4, "correction_for_the_hole's_images_already_included_eV": 2.94}}, {"line": "C 1s", "atom": "C6", "which_is": "C in C2H6N, bonded to 3 H and N", "atoms_like_it_with_itself": 2, "bond_lengths_ang": {"H": [1.09, 1.1, 1.1], "N": [1.45]}, "height_over_the_clean_face's_outermost_heavy_atom_ang": 1.4, "binding_energy_eV": {"r²SCAN": 290.1, "HSE06": 290.07, "PBEsol": 290.0}, "shifts": [{"from": "free Sn(NMe2)4's C bonded to 3 H and N", "eV": {"r²SCAN": -0.87, "HSE06": -0.92, "PBEsol": -0.94}, "initial-state_part_in_r²SCAN_eV": 0.85, "final-state_part_in_r²SCAN_eV": -1.72}], "in_r²SCAN": {"bader_charge_without_and_with_the_hole_e": [0.42, -0.75], "species'_gain_of_bader_electrons_with_the_hole": 0.18, "correction_for_the_hole's_images_already_included_eV": 2.65}}, {"line": "Ge 3d5/2", "atom": "Ge7", "which_is": "surface Ge bonded to 3 Ge, and to N of the species", "atoms_like_it_with_itself": 3, "bond_lengths_ang": {"Ge": [2.46, 2.5, 2.52], "species N": [2.04]}, "height_over_the_clean_face's_outermost_heavy_atom_ang": -0.5, "binding_energy_eV": {"r²SCAN": 34.16, "HSE06": 34.23, "PBEsol": 34.13}, "shifts": [{"from": "the substrate's own line", "eV": {"r²SCAN": 0.36, "HSE06": 0.41, "PBEsol": 0.3}, "initial-state_part_in_r²SCAN_eV": 0.24, "final-state_part_in_r²SCAN_eV": 0.12}], "in_r²SCAN": {"bader_charge_without_and_with_the_hole_e": [0.31, 0.1], "range_of_the_like_atoms'_initial-state_shifts_from_this_one_eV": [-0.3, 0.18], "correction_for_the_hole's_images_already_included_eV": 2.43}}, {"line": "Ge 3d5/2", "atom": "Ge8", "which_is": "surface Ge bonded to 3 Ge, and to Sn of the species", "atoms_like_it_with_itself": 1, "bond_lengths_ang": {"Ge": [2.42, 2.44, 2.51], "species Sn": [2.66]}, "height_over_the_clean_face's_outermost_heavy_atom_ang": -0.8, "binding_energy_eV": {"r²SCAN": 34.23, "HSE06": 34.34, "PBEsol": 34.21}, "shifts": [{"from": "the substrate's own line", "eV": {"r²SCAN": 0.44, "HSE06": 0.51, "PBEsol": 0.39}, "initial-state_part_in_r²SCAN_eV": 0.42, "final-state_part_in_r²SCAN_eV": 0.02}], "in_r²SCAN": {"bader_charge_without_and_with_the_hole_e": [-0.08, -0.38], "correction_for_the_hole's_images_already_included_eV": 2.47}}], "agreement_of_the_functionals": {"shifts_whose_sign_they_agree_on": 6, "shifts_whose_sign_they_disagree_on": 0, "other_shifts_within_0.1_eV_of_zero_in_one_or_more": 2, "their_mean_span": "0.13 eV, or 32% of the shifts' mean size"}, "clean_face's_top_atoms'_binding_energies_in_r²SCAN_eV": ["Ge bonded to 3 Ge, 0.0 Å deep: 33.29", "Ge bonded to 4 Ge, 1.6 Å deep: 33.65", "Ge bonded to 3 Ge, 0.8 Å deep: 33.86"], "structure": {"about": "In Å, with z along the outward normal. The atoms with lines are numbered, and the rest of the species and the slab's nearest atoms follow.", "cell_ang": [[11.313, 0.0, 0.0], [0.0, 11.313, 0.0], [0.0, 0.0, 26.0]], "atoms": ["Sn1 0.00 0.00 0.00", "N2 -0.98 2.09 -0.20", "C3 -2.03 -2.36 0.77", "N4 -7.31 2.83 -0.20", "N5 0.14 -0.19 2.04", "C6 -6.40 1.71 -0.18", "Ge7 -1.93 -2.02 -2.13", "Ge8 1.00 0.58 -2.39", "C -0.97 0.22 2.88", "C 1.43 0.11 2.64", "H -0.91 1.29 3.17", "H -0.97 -0.36 3.81", "H -1.92 0.06 2.38", "H 2.24 -0.17 1.96", "H 1.55 -0.48 3.56", "H 1.56 1.17 2.90", "C -6.98 3.79 0.84", "H -7.09 3.32 1.82", "H -7.66 4.64 0.79", "H -5.95 4.17 0.76", "H -5.36 1.99 -0.41", "H -6.39 1.24 0.81", "H -6.70 0.95 -0.91", "C -2.31 2.47 0.30", "C 0.05 2.92 0.47", "H -2.54 3.51 0.02", "H -3.07 1.81 -0.11", "H -2.33 2.40 1.39", "H -0.12 3.98 0.26", "H 1.05 2.67 0.11", "H 0.01 2.76 1.56", "N -1.06 -2.01 -0.29", "C 0.07 -2.96 -0.23", "H -2.88 -1.68 0.74", "H -1.54 -2.32 1.75", "H -2.40 -3.38 0.60", "H 0.81 -2.72 -1.00", "H -0.28 -3.97 -0.42", "H 0.55 -2.93 0.76", "Ge -7.61 3.57 -1.91", "Ge -0.81 2.32 -2.22", "Ge -0.02 -1.31 -3.50", "Ge 3.00 1.65 -3.29", "Ge -2.83 -4.14 -3.11", "Ge -3.72 -0.31 -1.65", "Ge 1.93 5.37 -1.54", "Ge -2.77 1.30 -3.29", "Ge 1.49 2.92 -4.77", "Ge -4.57 -5.14 -1.60", "Ge 2.91 6.97 -3.20", "Ge 0.29 4.35 -3.15", "Ge -4.09 -2.78 -4.76", "Ge -5.39 -1.33 -3.21", "Ge -1.37 0.12 -4.92"]}, "run_times": ["the ground state of a slab in VASP, in PBEsol and then r²SCAN, with its answer to a field (109 atoms): 1,580 s on 16 vCPUs (AMD EPYC).", "the ground state of a slab in VASP, in PBEsol and then r²SCAN and then HSE06 (109 atoms): 2,112 s on 16 vCPUs (AMD EPYC).", "a core hole of a slab in VASP, in PBEsol and then r²SCAN, 8 runs (109 atoms): 537 to 1,093 s each on 16 vCPUs (AMD EPYC, Intel Xeon).", "a core hole of a slab in VASP, in PBEsol and then r²SCAN and then HSE06, 8 runs (109 atoms): 1,786 to 4,955 s each on 16 vCPUs (AMD EPYC, Intel Xeon)."]}